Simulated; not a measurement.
{"formula": "LaAlO3", "space_group": "R-3c", "property": "a dopant's or impurity's charge states, levels and formation energy", "of": {"defect": "W on La's site"}, "series": ["Guests on La's site in LaAlO3 (R-3c)", "W on La's site in different crystals"], "results": {"r²SCAN": {"method": {"name": "r²SCAN supercell at one k-point, searched from several starting structures in PBEsol, corrected for its size, and set against HSE06's band edges, with the energies of the states that are stable or nearly so from a larger supercell of 200 atoms", "program": "VASP 6.6.1 for the supercells and the alignment of the band edges, and our DFT code for the host's permittivities, gap in HSE06 and competing phases, with our own scripts for the search, the relaxations and the size correction", "known_error": "As it's run here, against 33 measured levels of 4d and 5d metals on a site (21 in Si or Ge), this method was 0.18 eV off on average, or 14% of the gap (35% at worst), and mostly too high, where guessing mid-gap is 26% off. Any that it didn't find in the gap (5) count as at its edge. That passed our mark. The tests of the method as it's run here weren't blind: the calculation, and our rules for which values count, were refined after results on those cases had been seen, though nothing was fitted to them. Formation energies were checked only for 8 interstitial 3d metals in Si, and were 0.43 eV (16%) from measured ones on average, and mostly too low.", "formation_energies": "They are VASP's, all lowered by 0.29 eV, which is our DFT code's difference from it on single points at a charge of +1, each with its own elements. That is because VASP's PAW files here are lighter. At a charge of +3 the shifted energy still lies about 0.22 eV above our DFT code's."}, "values": {"host_band_gap_in_HSE06_eV": 5.32, "stable_charges": [3, 1, 0, -1, -2], "transition_levels": [{"charges": "+3/+1", "above_valence_band_eV": 2.49, "below_conduction_band_eV": 2.83}, {"charges": "+1/0", "above_valence_band_eV": 3.82, "below_conduction_band_eV": 1.5}, {"charges": "0/-1", "above_valence_band_eV": 4.72, "below_conduction_band_eV": 0.6}, {"charges": "-1/-2", "above_valence_band_eV": 5.25, "below_conduction_band_eV": 0.07}], "formation_energy_with_fermi_level_at_valence_band_top_eV": {"+3": -4.35, "+2": -1.54, "+1": 0.63, "0": 4.45, "-1": 9.17, "-2": 14.42, "-3": 20.09}, "formation_energy_with_fermi_level_in_mid_gap_eV": 3.29, "growth_for_these_energies": {"favours_the_defect": "most", "chemical_potentials_from_elements_at_0_K_eV": {"W": 0.0, "La": -4.83}, "in_equilibrium_with": ["elemental W", "solid La₂W₂O₉ from the Materials Project", "solid Al₂O₃ from the Materials Project"]}, "unpaired_electrons": {"+3": 0, "+1": 2, "0": 1, "-1": null, "-2": null}, "capture_of_a_carrier": {"charge_before": 2, "captures": "hole", "zero_phonon_line_eV": 2.82, "relaxation_energy_eV": 2.1, "mean_phonon_energy_meV": null, "huang_rhys_factor": null, "classical_barrier_to_nonradiative_capture_eV": null, "emission_peak_if_radiative_eV": null, "emission_width_at_300_K_eV": null}}, "bader_charges": {"method": "Bader's partition of r²SCAN's density in our DFT code, on VASP's structures and spins, in units of e. They are usually much smaller than formal charges.", "by_the_cell's_charge": {"+3": {"guest": 3.05, "atom_that_it_replaces": 2.15, "nearest_neighbours": [{"element": "O", "count": 6, "mean_charge": -1.37, "in_the_perfect_crystal": -1.58}]}, "+1": {"guest": 2.32, "atom_that_it_replaces": 2.15, "nearest_neighbours": [{"element": "O", "count": 6, "mean_charge": -1.49, "in_the_perfect_crystal": -1.58}]}, "0": {"guest": 1.92, "atom_that_it_replaces": 2.15, "nearest_neighbours": [{"element": "O", "count": 6, "mean_charge": -1.52, "in_the_perfect_crystal": -1.58}]}, "−1": {"guest": 1.52, "atom_that_it_replaces": 2.15, "nearest_neighbours": [{"element": "O", "count": 6, "mean_charge": -1.54, "in_the_perfect_crystal": -1.58}]}, "−2": {"guest": 1.08, "atom_that_it_replaces": 2.15, "nearest_neighbours": [{"element": "O", "count": 5, "mean_charge": -1.56, "in_the_perfect_crystal": -1.58}]}}}, "second_code": {"method": "Our DFT code repeated the stable states in r²SCAN as single points on VASP's structures and spins, with its own PAW files and its own energies of the elements. It then searched each for a lower electronic state, with the spin free and the atoms held. The structures, the band edges, any change in a larger supercell and any hydrogen-like estimate are taken from the first calculation, so those aren't checked.", "levels_above_valence_band": {"(+3/+1)": {"VASP_eV": 2.49, "dft_eV": 2.6, "difference_as_percent_of_the_gap": 2.1}, "(+1/0)": {"VASP_eV": 3.82, "dft_eV": 3.91, "difference_as_percent_of_the_gap": 1.7}, "(0/−1)": {"VASP_eV": 4.72, "dft_eV": 4.76, "difference_as_percent_of_the_gap": 0.7}, "(−1/−2)": {"VASP_eV": 5.25, "dft_eV": 5.27, "difference_as_percent_of_the_gap": 0.3}}, "formation_energy_from_the_elements_in_mid_gap": {"VASP_eV": 8.41, "dft_eV": 8.12, "difference_as_percent": -3.5}, "search_by_charge": {"+3": "It found no state more than 0.05 eV lower.", "+1": "It found no state more than 0.05 eV lower.", "0": "It found no state more than 0.05 eV lower.", "−1": "It found no state more than 0.05 eV lower.", "−2": "It found no state more than 0.05 eV lower."}}}, "HSE06": {"method": {"name": "HSE06 supercell at one k-point, with the atoms relaxed from where r²SCAN left them after a search in PBEsol, and also from where the other hybrid did, and corrected for its size, with r²SCAN's changes of energy in a larger supercell of 200 atoms", "program": "Our DFT code, after the semilocal runs in VASP 6.6.1, with our own scripts for the search, the relaxations and the size correction", "known_error": "As it's run here, against 33 measured levels of 4d and 5d metals on a site (21 in Si or Ge), this method was 0.12 eV off on average, or 10% of the gap (32% at worst), and mostly too high, where guessing mid-gap is 26% off. Any that it didn't find in the gap (6) count as at its edge. That passed our mark. The tests of the method as it's run here weren't blind: the calculation, and our rules for which values count, were refined after results on those cases had been seen, though nothing was fitted to them."}, "values": {"host_band_gap_eV": 5.48, "stable_charges": [3, 1, 0, -1, -2], "transition_levels": [{"charges": "+3/+1", "above_valence_band_eV": 2.53, "below_conduction_band_eV": 2.95}, {"charges": "+1/0", "above_valence_band_eV": 3.91, "below_conduction_band_eV": 1.57}, {"charges": "0/-1", "above_valence_band_eV": 4.88, "below_conduction_band_eV": 0.6}, {"charges": "-1/-2", "above_valence_band_eV": 5.28, "below_conduction_band_eV": 0.2}], "capture_of_a_carrier": {"charge_before": 0, "captures": "hole", "zero_phonon_line_eV": 3.91, "relaxation_energy_eV": 0.95, "mean_phonon_energy_meV": 65, "huang_rhys_factor": 14.7, "classical_barrier_to_nonradiative_capture_eV": 2.31, "emission_peak_if_radiative_eV": 2.96, "emission_width_at_300_K_eV": 0.63}}}, "DD-RSH-CAM": {"method": {"name": "DD-RSH-CAM supercell at one k-point, with the atoms relaxed from where r²SCAN left them after a search in PBEsol, and corrected for its size, with r²SCAN's changes of energy in a larger supercell of 200 atoms", "program": "Our DFT code, after the semilocal runs in VASP 6.6.1, with our own scripts for the search, the relaxations and the size correction", "known_error": "As it's run here, against 31 measured levels of 4d and 5d metals on a site (21 in Si or Ge), this method was 0.17 eV off on average, or 13% of the gap (32% at worst), and mostly too high, where guessing mid-gap is 25% off. Any that it didn't find in the gap (6) count as at its edge. That passed our mark. It gave no value for 2 more. The tests of the method as it's run here weren't blind: the calculation, and our rules for which values count, were refined after results on those cases had been seen, though nothing was fitted to them."}, "values": {"host_band_gap_eV": 6.42, "stable_charges": [3, 1, 0, -1, -2], "transition_levels": [{"charges": "+3/+1", "above_valence_band_eV": 3.07, "below_conduction_band_eV": 3.35}, {"charges": "+1/0", "above_valence_band_eV": 4.48, "below_conduction_band_eV": 1.94}, {"charges": "0/-1", "above_valence_band_eV": 5.75, "below_conduction_band_eV": 0.67}, {"charges": "-1/-2", "above_valence_band_eV": 6.0, "below_conduction_band_eV": 0.42}], "capture_of_a_carrier": {"charge_before": 0, "captures": "hole", "zero_phonon_line_eV": 4.48, "relaxation_energy_eV": 2.13, "mean_phonon_energy_meV": 45, "huang_rhys_factor": 46.8, "classical_barrier_to_nonradiative_capture_eV": 0.65, "emission_peak_if_radiative_eV": 2.35, "emission_width_at_300_K_eV": 0.87}}}}, "agreement": "The functionals r²SCAN, HSE06 and DD-RSH-CAM agree that this defect can turn positive (a donor level) or negative (an acceptor level), and that it is stable at a charge of +3, +1, 0, −1 and −2. A level counts here however deep it is, and needn't dope the crystal. Of the levels that can be compared, (−1/−2) differs most: r²SCAN, HSE06 and DD-RSH-CAM put it 99%, 96% and 93% of the way up their gaps, and differ by 6% of the gap. These results aren't independent: the hybrids start from r²SCAN's structures and spins, or from each other's, and try no other charge, and r²SCAN takes HSE06's band edges. At a charge of 0 the two hybrids ended in different structures. Each tried the other's only where its notes say so, and no value of r²SCAN's comes from either. At a charge of 0 their spins differ, with a net moment of 1 μB in r²SCAN, 1 μB in HSE06 and 3 μB in DD-RSH-CAM.", "formation_energy_from_the_elements_in_mid_gap": {"about": "The guest comes from its element at 0 K, and any atom that it replaces returns to its own, so no compound limits their chemical potentials. The Fermi level is in the middle of HSE06's gap, and each method has its own lowest charge there. The elements have r²SCAN's structures and magnetic orders in each method, but for weak moments and moves worth under 0.05 eV, and any change that r²SCAN found in a larger supercell is added in each. Unless it's noted otherwise, the r²SCAN and rev-vdW-DF2 values are VASP's, shifted by our DFT code's difference from it on single points in r²SCAN. The HSE06 value comes from the same code and supercells as its levels, with no dispersion forces. The rev-vdW-DF2 value comes from single points in VASP on r²SCAN's structures and spins, at each charge within 0.5 eV of the lowest in r²SCAN. HSE06's and rev-vdW-DF2's formation energies haven't been checked against measurements. HSE06's value rests on elemental La and W, and a hybrid is poorly suited to a metal with partly filled d bands. The shift of VASP's values is 0.29 eV downwards.", "r²SCAN": {"program": "VASP, shifted towards our DFT code", "charge": 1, "energy_eV": 8.12}, "HSE06": {"program": "our DFT code", "charge": 1, "energy_eV": 8.0, "by_charge_with_fermi_level_at_valence_band_top_eV": {"+3": 0.19, "+1": 5.25, "0": 9.16, "−1": 14.05, "−2": 19.33}}, "rev-vdW-DF2": {"program": "VASP, shifted towards our DFT code", "charge": 1, "energy_eV": 8.18}, "agreement": {"on_the_sign": "they agree", "spread_eV": 0.18, "spread_as_percent_of_the_mean_size": 2}}, "explaining_quantities": {"about": "These are for the first supercell, and the charges that came out stable, except those whose energy is only an estimate. Each functional relaxes from the last one's structure, and stops once it's predicted to gain under 8 meV more (16 in r²SCAN, after its first step), so distances may be a few hundredths of an Å off its own minimum, or still the last one's. One k-point can split bonds that should be equal, by as much as 6% for a soft centre in a narrow gap, and so a splitting of that size doesn't show a real distortion. A guest's move off its site may be false too. Orbitals are Kohn–Sham ones at the supercell's one k-point, which misses the band edges, and count from that functional's own valence-band top with no correction for the cell's charge, so they aren't transition levels. The nearest atoms needn't all be bonded.", "host_band_edges_on_r²SCAN's_structure_with_the_mean_potentials_aligned": {"r²SCAN": {"valence_band_top_eV": 0.0, "conduction_band_bottom_eV": 4.39}, "HSE06": {"valence_band_top_eV": -0.78, "conduction_band_bottom_eV": 4.54}}, "host_static_permittivity_in_r²SCAN_principal_values": [26.1, 26.1, 29.2], "r²SCAN": {"moments_and_shares": "within VASP's atomic spheres", "nearest_atoms_of_the_replaced_atom_Å": {"O": [2.52, 2.52, 2.52, 2.68, 2.68, 2.68, 2.68, 2.68, 2.68, 2.84, 2.85, 2.85]}, "by_charge": {"+3": {"nearest_atoms_Å": {"O": [1.74, 2.04, 2.04, 2.05, 2.05, 2.11, 2.25, 3.13], "Al": [2.9, 2.91, 3.12, 3.12]}, "guest_off_its_site_Å": 0.64, "largest_move_of_a_host_atom_Å": 1.59, "the_cell's_moment_μB": 0, "highest_filled_orbital": {"eV": -0.15, "percent_on_the_guest": 0}, "lowest_empty_orbital": {"eV": 2.65, "percent_on_the_guest": 71}}, "+1": {"nearest_atoms_Å": {"O": [1.99, 2.05, 2.11, 2.12, 2.14, 2.15, 3.2], "Al": [2.8, 2.81, 3.1, 3.11], "La": [3.19]}, "guest_off_its_site_Å": 0.87, "largest_move_of_a_host_atom_Å": 0.49, "the_cell's_moment_μB": 2, "moment_on_the_guest_μB": 1.69, "highest_filled_orbital": {"eV": 1.59, "percent_on_the_guest": 80}, "lowest_empty_orbital": {"eV": 3.46, "percent_on_the_guest": 75}}, "0": {"nearest_atoms_Å": {"O": [2.04, 2.08, 2.15, 2.16, 2.19, 2.21, 3.19], "Al": [2.79, 2.8, 3.07, 3.07], "La": [2.99]}, "guest_off_its_site_Å": 0.92, "largest_move_of_a_host_atom_Å": 0.45, "the_cell's_moment_μB": 1, "moment_on_the_guest_μB": 0.89, "highest_filled_orbital": {"eV": 2.8, "percent_on_the_guest": 75}, "lowest_empty_orbital": {"eV": 4.23, "percent_on_the_guest": 82}}, "-1": {"is_settled": false, "nearest_atoms_Å": {"O": [2.11, 2.16, 2.17, 2.23, 2.25, 2.27, 3.26], "Al": [2.77, 2.78, 3.09, 3.09], "La": [2.94]}, "guest_off_its_site_Å": 0.94, "largest_move_of_a_host_atom_Å": 0.35, "the_cell's_moment_μB": 2, "moment_on_the_guest_μB": 1.61, "highest_filled_orbital": {"eV": 3.62, "percent_on_the_guest": 74}, "lowest_empty_orbital": {"eV": 4.75, "percent_on_the_guest": 22}}, "-2": {"is_settled": false, "nearest_atoms_Å": {"O": [2.2, 2.2, 2.21, 2.24, 2.26, 2.88, 3.15], "Al": [2.76, 2.77, 3.28, 3.29], "La": [3.07]}, "guest_off_its_site_Å": 0.82, "largest_move_of_a_host_atom_Å": 0.24, "the_cell's_moment_μB": 3, "moment_on_the_guest_μB": 2.36, "highest_filled_orbital": {"eV": 4.07, "percent_on_the_guest": 62}, "lowest_empty_orbital": {"eV": 4.83, "percent_on_the_guest": 9}}}}, "HSE06": {"moments_and_shares": "Hirshfeld's and Voronoi's, in our DFT code", "nearest_atoms_of_the_replaced_atom_Å": {"O": [2.49, 2.49, 2.5, 2.68, 2.68, 2.69, 2.69, 2.69, 2.69, 2.86, 2.88, 2.88]}, "by_charge": {"+3": {"nearest_atoms_Å": {"O": [1.72, 2.03, 2.04, 2.04, 2.04, 2.1, 2.26, 3.14], "Al": [2.9, 2.91, 3.12, 3.12]}, "guest_off_its_site_Å": 0.64, "largest_move_of_a_host_atom_Å": 1.62, "the_cell's_moment_μB": 0, "highest_filled_orbital": {"eV": -0.15, "percent_on_the_guest": 0}, "lowest_empty_orbital": {"eV": 4.01, "percent_on_the_guest": 54}}, "+1": {"nearest_atoms_Å": {"O": [1.99, 2.04, 2.09, 2.09, 2.13, 2.14, 3.22], "Al": [2.8, 2.8, 3.11, 3.12], "La": [3.19]}, "guest_off_its_site_Å": 0.88, "largest_move_of_a_host_atom_Å": 0.5, "the_cell's_moment_μB": 2, "moment_on_the_guest_μB": 1.55, "highest_filled_orbital": {"eV": 1.75, "percent_on_the_guest": 65}, "lowest_empty_orbital": {"eV": 4.79, "percent_on_the_guest": 56}}, "0": {"nearest_atoms_Å": {"O": [2.04, 2.08, 2.15, 2.15, 2.19, 2.19, 3.22], "Al": [2.78, 2.78, 3.07, 3.08], "La": [2.98]}, "guest_off_its_site_Å": 0.93, "largest_move_of_a_host_atom_Å": 0.45, "the_cell's_moment_μB": 1, "moment_on_the_guest_μB": 0.81, "highest_filled_orbital": {"eV": 3.18, "percent_on_the_guest": 61}, "lowest_empty_orbital": {"eV": 5.64, "percent_on_the_guest": 62}}, "-1": {"nearest_atoms_Å": {"O": [2.12, 2.15, 2.17, 2.24, 2.25, 2.26, 3.28], "Al": [2.75, 2.77, 3.09, 3.1], "La": [2.94]}, "guest_off_its_site_Å": 0.96, "largest_move_of_a_host_atom_Å": 0.34, "the_cell's_moment_μB": 2, "moment_on_the_guest_μB": 1.56, "highest_filled_orbital": {"eV": 4.0, "percent_on_the_guest": 63}, "lowest_empty_orbital": {"eV": 5.88, "percent_on_the_guest": 3}}, "-2": {"nearest_atoms_Å": {"O": [2.2, 2.2, 2.22, 2.23, 2.27, 2.9, 3.18], "Al": [2.76, 2.76, 3.28, 3.28], "La": [3.03]}, "guest_off_its_site_Å": 0.84, "largest_move_of_a_host_atom_Å": 0.24, "the_cell's_moment_μB": 3, "moment_on_the_guest_μB": 2.3, "highest_filled_orbital": {"eV": 4.59, "percent_on_the_guest": 50}, "lowest_empty_orbital": {"eV": 5.96, "percent_on_the_guest": 4}}}}, "DD-RSH-CAM": {"moments_and_shares": "Hirshfeld's and Voronoi's, in our DFT code", "nearest_atoms_of_the_replaced_atom_Å": {"O": [2.5, 2.51, 2.51, 2.68, 2.68, 2.68, 2.69, 2.69, 2.69, 2.86, 2.86, 2.87]}, "by_charge": {"+3": {"nearest_atoms_Å": {"O": [1.71, 2.02, 2.02, 2.04, 2.04, 2.1, 2.26, 3.16], "Al": [2.89, 2.9, 3.12, 3.12]}, "guest_off_its_site_Å": 0.65, "largest_move_of_a_host_atom_Å": 1.64, "the_cell's_moment_μB": 0, "highest_filled_orbital": {"eV": -0.15, "percent_on_the_guest": 0}, "lowest_empty_orbital": {"eV": 5.19, "percent_on_the_guest": 53}}, "+1": {"nearest_atoms_Å": {"O": [1.98, 2.05, 2.09, 2.09, 2.12, 2.13, 3.23], "Al": [2.79, 2.79, 3.11, 3.12], "La": [3.19]}, "guest_off_its_site_Å": 0.89, "largest_move_of_a_host_atom_Å": 0.51, "the_cell's_moment_μB": 2, "moment_on_the_guest_μB": 1.59, "highest_filled_orbital": {"eV": 1.73, "percent_on_the_guest": 65}, "lowest_empty_orbital": {"eV": 5.99, "percent_on_the_guest": 53}}, "0": {"nearest_atoms_Å": {"O": [2.01, 2.13, 2.13, 2.13, 2.14, 3.01, 3.03, 3.34], "Al": [2.76, 2.76], "La": [3.33, 3.33]}, "guest_off_its_site_Å": 0.84, "largest_move_of_a_host_atom_Å": 0.24, "the_cell's_moment_μB": 3, "moment_on_the_guest_μB": 2.38, "highest_filled_orbital": {"eV": 2.22, "percent_on_the_guest": 67}, "lowest_empty_orbital": {"eV": 6.66, "percent_on_the_guest": 18}}, "-1": {"nearest_atoms_Å": {"O": [2.09, 2.14, 2.16, 2.27, 2.28, 2.28, 3.29], "Al": [2.75, 2.77, 3.1, 3.1], "La": [2.94]}, "guest_off_its_site_Å": 0.97, "largest_move_of_a_host_atom_Å": 0.33, "the_cell's_moment_μB": 2, "moment_on_the_guest_μB": 1.6, "highest_filled_orbital": {"eV": 4.25, "percent_on_the_guest": 57}, "lowest_empty_orbital": {"eV": 6.91, "percent_on_the_guest": 2}}, "-2": {"nearest_atoms_Å": {"O": [2.2, 2.2, 2.22, 2.24, 2.27, 2.9, 3.18], "Al": [2.76, 2.77, 3.28, 3.28], "La": [3.03]}, "guest_off_its_site_Å": 0.84, "largest_move_of_a_host_atom_Å": 0.25, "the_cell's_moment_μB": 3, "moment_on_the_guest_μB": 2.38, "highest_filled_orbital": {"eV": 5.06, "percent_on_the_guest": 48}, "lowest_empty_orbital": {"eV": 7.01, "percent_on_the_guest": 4}}}}}, "structure": {"host": {"relaxed_in": "r²SCAN", "relaxed_by": "our DFT code", "cell": {"a": 5.369, "c": 13.111}, "sites": [["La", "6a", 0, 0, 0.25], ["Al", "6b", 0, 0, 0], ["O", "18e", 0.47, 0, 0.25]], "starting_structure": "a measured one from the Crystallography Open Database"}, "defect_in_r²SCAN": {"supercell_vectors_Å": [[-5.369, 3.1, 8.74], [-5.369, -3.1, -8.74], [0.0, -6.199, 8.74]], "the_16_nearest_atoms_from_the_guest_by_charge_Å": {"+3": [["O", 1.05, -0.11, -1.38], ["O", -2.01, 0.02, -0.36], ["O", 0.3, -1.32, 1.53], ["O", 1.41, 0.8, 1.25], ["O", -0.56, 1.95, -0.35], ["O", -0.63, -1.92, -0.59], ["O", -1.05, 0.78, 1.83], ["Al", 0.39, 0.1, 2.87], ["Al", -2.3, 1.65, 0.67], ["Al", 0.47, -3.02, 0.6], ["Al", -2.25, -1.46, -1.61], ["O", 2.03, -2.37, -0.29], ["O", -1.13, -0.56, -2.87], ["O", 2.05, 2.49, -0.76], ["La", -2.38, -1.57, 1.8], ["O", 3.41, 0.01, -0.39]], "+1": [["O", 1.05, -1.69, 0.09], ["O", -1.36, 0.2, -1.52], ["O", -0.08, -0.5, 2.04], ["O", 1.97, 0.67, 0.38], ["O", -1.5, -1.5, 0.27], ["O", 1.09, -0.01, -1.85], ["Al", -0.25, -2.41, 1.41], ["Al", 2.55, -0.79, -0.87], ["Al", -0.22, 0.82, -2.99], ["Al", -2.92, -0.74, -0.8], ["La", -0.26, -2.44, -2.04], ["O", -0.05, 2.46, -2.05], ["O", -3.1, 0.7, 0.42], ["O", 1.13, 1.82, 2.66], ["O", -1.63, 1.67, 2.58], ["O", 1.15, 3.28, 0.32]], "0": [["O", 0.88, 1.83, 0.22], ["O", 0.49, -1.32, -1.53], ["O", -0.6, 0.96, -1.83], ["O", 2.06, -0.56, 0.32], ["O", 0.48, 0.18, 2.13], ["O", -1.64, 1.42, 0.42], ["Al", 2.15, 0.99, 1.49], ["Al", -0.65, 2.6, -0.79], ["La", 2.11, 0.95, -1.89], ["Al", -0.64, -0.61, -2.94], ["Al", 2.05, -2.17, -0.75], ["O", 0.88, -3.03, 0.48], ["O", -2.15, -1.3, -2.0], ["O", -2.18, 0.1, 2.72], ["O", -3.45, -0.65, 0.37], ["O", -0.7, -2.25, 2.63]], "-1, not settled": [["O", -2.07, 0.23, -0.32], ["O", -0.52, -2.07, -0.27], ["O", -0.54, 0.95, 1.87], ["O", 1.01, -1.14, 1.63], ["O", -0.39, -0.39, -2.19], ["O", -0.39, 2.21, -0.35], ["Al", -1.9, -1.37, -1.47], ["Al", -1.9, 1.87, 0.81], ["La", -1.83, -1.32, 1.89], ["Al", 0.89, 0.23, 2.95], ["Al", 0.89, -2.85, 0.78], ["O", 2.25, -2.31, -0.44], ["O", 2.24, 1.21, 2.03], ["O", 1.04, 1.91, -2.67], ["La", -1.81, 1.77, -2.48], ["O", 2.31, -0.57, -2.62]], "-2, not settled": [["O", 0.92, -0.03, -1.99], ["O", -1.61, -1.51, 0.05], ["O", -0.26, -0.69, 2.09], ["O", 2.14, 0.66, 0.17], ["O", 1.2, -1.92, 0.11], ["Al", -0.36, -2.44, 1.24], ["Al", 2.43, -0.83, -1.03], ["O", -1.85, 0.08, -2.21], ["La", -0.35, -2.27, -2.04], ["O", 0.99, 1.75, 2.42], ["Al", -0.37, 0.76, -3.17], ["Al", -3.03, -0.77, -1.0], ["O", -3.22, 0.71, 0.15], ["O", -0.31, 2.42, -2.26], ["La", 2.32, -0.79, 2.27], ["O", 1.11, 3.21, 0.04]]}}}, "notes": {"on all the methods": ["Charges from +3 to −3 were calculated, in a supercell of 80 atoms whose images lie 10.7 Å apart. There, at one mean-value k-point, away from Γ, VASP relaxed 126 defect structures with PBEsol, and then, with r²SCAN, the best at each charge that the defect held. A relaxation stops, often at its first step in the second functional, once it is predicted to gain under 4 meV more in the first or 8 meV in the second (16 after its first step), and that gain is counted. One that runs out of steps may have up to 50 meV left. The size correction (after Kumagai and Oba) uses a static permittivity of 26 to 29 by axis. Of the structures in PBEsol, 68 began from random distortions, at charges of +3, +2, +1, 0, −1, −2 and −3. Where PBEsol left other forms near the best there, the lowest few were relaxed in r²SCAN too. Last, eleven in PBEsol began from the best structure of a nearby charge. That stage, with its finds carried to nearby charges, lowered the first supercell's own state by 0.43 eV at +3 and 0.15 eV at +2. Since the first supercell's size can decide between close structures, three more of them, at charges of −1 and −2, were relaxed in r²SCAN in a larger one too. No clearly lower state came of that.", "Only the nearest neighbours are listed, so longer bonds may be left out.", "Every value leaves out spin–orbit coupling, which in r²SCAN hardly changes the host's gap. It is strong in the 5d shell of W, so any level or spin that involves that shell is less sure.", "The host was relaxed with its symmetry kept. On a coarser k-mesh that both codes took, VASP's gap with the supercell's PAW files differs from our DFT code's in HSE06 by +0.005 eV (+0.1%), and in DD-RSH-CAM by +0.012 eV (+0.2%).", "DD-RSH-CAM's share of exact exchange comes from the electronic permittivity in r²SCAN, and wasn't made self-consistent. Fitted to the screening in the random-phase approximation on r²SCAN's bands, its inverse range is 1.53 Å⁻¹.", "The search can still miss a lower structure. In 91 settled defects of a random sample, twelve further random starting structures at each charge that they held lowered the least energy at some Fermi level by over 0.1 eV in 11, in r²SCAN's first supercell. The median of those falls was 0.4 eV (17% of the gap), and the largest 1.9 eV. Counting unstable charges too, 27 of 424 states fell by over 0.1 eV. This record's values include no such further random structures.", "At a charge of +3 and +2, the stage with random starts replaced the search's earlier state, for a gain of under 0.5 eV. That earlier state didn't go on to any larger supercell or hybrid, where it could be the lower. ", "To scale any error here, 0.1 eV is 1.9% of this crystal's gap in HSE06. The tests and other runs of ours that the methods' notes cite mostly used earlier builds of the programs."], "on r²SCAN": ["Aligned by the mean electrostatic potential, HSE06's valence-band top lies 0.78 eV below r²SCAN's, and its conduction-band bottom 0.14 eV above r²SCAN's, whose gap is 4.39 eV with the supercell's settings. Unless it is said below, a deep level stays put while those edges move, so its depth changes by that edge's shift.", "With r²SCAN, VASP also relaxed the states that are stable or nearly so in a larger supercell, of 200 atoms whose images lie 14.2 Å apart, and corrected them likewise. That changed their energies by −0.14 eV at +3, +0.29 eV at +2, +0.12 eV at +1, +0.17 eV at 0, +0.15 eV at −1 and +0.03 eV at −2. The results include those changes, while the structures are the first cell's. Any other charge takes the change of the nearest one that was repeated. Counting from the valence-band top, the first cell alone gave (+3/+1) at 2.36 eV; (+1/0) at 3.77 eV; (0/−1) at 4.74 eV. A still larger cell might move (+3/+1), (−1/−2) and the formation energy by up to as much again, either way.", "The level (+3/+1) takes more than one electron at once (negative U), and there the charge +2 lies 0.32 eV higher.", "At a charge of +3, it has 7 O at 1.74 to 2.25 Å, where La had 12 O at 2.52 to 2.85 Å (of which 5 O are now 3.13 to 3.44 Å away), and lies 0.6 Å off the site, and one O atom has moved 1.6 Å towards the defect's site. At a charge of +1, with two unpaired electrons and 91% of the atoms' spin on one W, it has 6 O at 1.99 to 2.15 Å, where La had 12 O at 2.52 to 2.85 Å (of which 6 O are now 3.20 to 3.49 Å away), and lies 0.9 Å off the site. At a charge of 0, with one unpaired electron and 91% of the atoms' spin on one W, it has 6 O at 2.04 to 2.21 Å, where La had 12 O at 2.52 to 2.85 Å (of which 6 O are now 3.19 to 3.55 Å away), and lies 0.9 Å off the site. At a charge of −1, with two unpaired electrons and 86% of the atoms' spin on one W, it has 6 O at 2.11 to 2.27 Å, where La had 12 O at 2.52 to 2.85 Å (of which 6 O are now 3.26 to 3.59 Å away), and lies 0.9 Å off the site. At a charge of −2, with three unpaired electrons and 85% of the atoms' spin on one W, it has 6 O at 2.20 to 2.88 Å, where La had 12 O at 2.52 to 2.85 Å (of which 6 O are now 3.15 to 3.54 Å away), and lies 0.8 Å off the site.", "At a charge of +2 the defect can capture a hole from the valence-band top, which frees 2.82 eV. The atoms then rearrange, by 12.0 amu^½ Å in mass-weighted distance, and give 2.10 eV to phonons, so the emission peaks at 0.72 eV. That relaxation includes its change of +0.40 eV from the first supercell to the larger one in r²SCAN, since that cell changed the two charges' energies unequally. Of the first supercell's 1.70 eV, 0.45 eV is the correction for the cell's size, mostly for the ions' polarisation beyond it. The motion and its forces are only those within the cell. An atom moves by 1.5 Å or more, even to the nearest copy of the final structure. Any error in HSE06's gap passes into these energies. So this capture's relaxation probably includes a step from one well to another, which one pair of parabolas doesn't describe, and no phonon energy, Huang–Rhys factor, barrier or width is given. This capture is at the level (+3/+2), 2.82 eV above the valence-band top and 2.50 eV below the conduction-band bottom. That isn't among the levels above, since the state at a charge of +2 misses being stable by 0.32 eV where it comes nearest. In that state, with one unpaired electron and 93% of the atoms' spin on one W, it has 8 O at 2.11 to 2.19 Å, where La had 12 O at 2.52 to 2.85 Å (of which 4 O are now 3.53 to 3.58 Å away), and lies 0.7 Å off the site, and 3 O atoms have moved 0.7 to 0.8 Å towards the defect's site. This isn't the light of a transition within W's own d or f shells, which wasn't calculated. By these energies so much of what the capture frees goes to phonons that it would hardly give light, so its peak is only for information. The hole is taken from its band's edge, though by this method it first traps itself in this crystal, by 0.36 eV, which would lower the zero-phonon line by as much. In our tests of an earlier version of this method in GaN, emission peaks were 0.15 to 0.9 eV too low, or 4 to 26% of its gap.", "Where W has a partly filled d or f shell, its levels are less sure, since r²SCAN misplaces such a shell. The spin isn't settled, since in the first supercell, with no unpaired electrons the charge of −1 lies only about 0.11 eV higher than with two; and with one unpaired electron the charge of −2 lies only about 0.04 eV higher than with three. Much of the conduction-band bottom lies on La, whose 4f levels r²SCAN misplaces, so the defect's levels are less sure than usual. That near the conduction-band bottom, and at so high a charge, (−1/−2) may not lie in the gap at all, given the error of the correction for the cell's size.", "O₂ is taken as no richer than at 1000 K and 1 bar, and all else is at 0 K. With the Fermi level less than 1.45 eV above the valence-band top its energy is below zero, so it would form until it had pushed the Fermi level back.", "At a charge of −3, where it isn't stable, the last carriers may be the band's own, which only so small a cell holds near the defect. The level (−1/−2) lies inside r²SCAN's own conduction band, and would leave the gap if it moved with that edge to HSE06's. HSE06 often makes so wide a gap too narrow, by a few tenths of an eV or, in the widest, by over 2 eV, so levels may lie further from one edge or both than is given, and one just inside the true gap may be missed. The edges' error also passes into the formation energies of charged states, and of those with a shallow or localised carrier.", "The chemical potentials rest on energies at 0 K in r²SCAN, by our DFT code, of the elements, the host and any competing phases, each relaxed within its symmetry and searched for lower magnetic states in small cells. Those phases were picked from lists of known and predicted crystals by earlier calculations and learned potentials' estimates, so one may have been missed. Unmeasured cells that seem to be only the host with a little of the guest weren't counted."], "on HSE06": ["Our DFT code then relaxed the perfect cell and eleven of the defect's structures in HSE06, on the same lattice. The perfect cell's atoms moved by up to 0.03 Å, which gained 0.03 eV, and the defect's structures were given the same moves beforehand. The valence-band top and the gap of 5.48 eV are HSE06's by our DFT code for the crystal's own cell, whose atoms were relaxed likewise, but on a k-mesh and with its symmetry kept. That widened the gap by 0.16 eV.", "At each structure's end our DFT code searched for a lower electronic state, with the net spin free. The atoms were held in that search, so it can miss a state that is lower only once they have moved. For the states that count it found none more than 0.03 eV lower.", "At a charge of 0 the defect was also relaxed from the structure and spin that it has in DD-RSH-CAM, which gave no clearly lower state that it holds tightly.", "With r²SCAN, VASP also relaxed the states that are stable or nearly so in a larger supercell, of 200 atoms whose images lie 14.2 Å apart, and corrected them likewise. That changed their energies by −0.14 eV at +3, +0.29 eV at +2, +0.12 eV at +1, +0.17 eV at 0, +0.15 eV at −1 and +0.03 eV at −2. HSE06 wasn't run in that cell, and its energies at those charges are given the same changes. A still larger cell might move a level by up to as much again, either way. Any other charge takes the change of the nearest one that was repeated.", "As the Fermi level rises through the gap, the defect's charge goes from +3 to +1, then 0, then −1, then −2. (+3/+1) lies 2.53 eV above the valence-band top and 2.95 eV below the conduction-band bottom. It takes more than one electron at once (negative U), and there the charge +2 lies 0.53 eV higher. (+1/0) lies 3.91 eV above the valence-band top and 1.57 eV below the conduction-band bottom. (0/−1) lies 4.88 eV above the valence-band top and 0.60 eV below the conduction-band bottom. (−1/−2) lies 5.28 eV above the valence-band top and 0.20 eV below the conduction-band bottom.", "Counting from the valence-band top, the study from r²SCAN's energies, in HSE06's gap of 5.32 eV on r²SCAN's structure, has (+3/+1) at 2.49 eV; (+1/0) at 3.82 eV; (0/−1) at 4.72 eV; (−1/−2) at 5.25 eV.", "At a charge of +3, it has 7 O at 1.72 to 2.26 Å, where La had 12 O at 2.49 to 2.87 Å (of which 5 O are now 3.14 to 3.46 Å away), and lies 0.6 Å off the site, and one O atom has moved 1.6 Å towards the defect's site. At a charge of +1, with two unpaired electrons and 78% of the atoms' spin on one W, it has 6 O at 1.99 to 2.14 Å, where La had 12 O at 2.49 to 2.87 Å (of which 6 O are now 3.22 to 3.51 Å away), and lies 0.9 Å off the site. At a charge of 0, with one unpaired electron and 80% of the atoms' spin on one W, it has 6 O at 2.04 to 2.19 Å, where La had 12 O at 2.49 to 2.87 Å (of which 6 O are now 3.22 to 3.56 Å away), and lies 0.9 Å off the site. At a charge of −1, with two unpaired electrons and 75% of the atoms' spin on one W, it has 6 O at 2.12 to 2.26 Å, where La had 12 O at 2.49 to 2.87 Å (of which 6 O are now 3.28 to 3.60 Å away), and lies 1.0 Å off the site. At a charge of −2, with three unpaired electrons and 73% of the atoms' spin on one W, it has 5 O at 2.20 to 2.27 Å, where La had 12 O at 2.49 to 2.87 Å (of which 7 O are now 2.90 to 3.54 Å away), and lies 0.8 Å off the site.", "The defect's own relaxation in HSE06 gained 0.04 eV at +3, 0.03 eV at +2, 0.02 eV at +1, 0.02 eV at 0, 0.02 eV at −1, 0.04 eV at −2 and 0.05 eV at −3.", "At a charge of 0 the defect can capture a hole from the valence-band top, which frees 3.91 eV. The atoms then move, by 2.3 amu^½ Å in mass-weighted distance, and give 0.95 eV to phonons, so the emission peaks at 2.96 eV. Of that relaxation, 0.39 eV is the correction for the cell's size, mostly for the ions' polarisation beyond it. The motion and its forces are only those within the cell. By the forces that set off that motion, the phonons' mean energy is 65 meV, and so the Huang–Rhys factor is 15. That makes the band 0.58 eV wide at half its height in the cold, and 0.63 eV at 300 K. The two states' parabolas cross 2.3 eV up, which is the classical barrier to capture without light. Any error in HSE06's gap passes into these energies. Stiff modes rule the phonons' mean energy, so the Huang–Rhys factor is a lower bound. This isn't the light of a transition within W's own d or f shells, which wasn't calculated. This hybrid's light, as it's calculated here, wasn't checked against measurement.", "Where W has a partly filled d or f shell, its levels are less sure, since its starting structures and spins come from semilocal functionals, and a hybrid too can misplace such a shell. Much of the conduction-band bottom lies on La, whose 4f levels r²SCAN misplaces, so the defect's levels are less sure than usual. That near the conduction-band bottom, and at so high a charge, (−1/−2) may not lie in the gap at all, given the error of the correction for the cell's size.", "HSE06 often makes so wide a gap too narrow, by a few tenths of an eV or, in the widest, by over 2 eV, so levels may lie further from one edge or both than is given, and one just inside the true gap may be missed."], "on DD-RSH-CAM": ["Our DFT code then relaxed the perfect cell and ten of the defect's structures in DD-RSH-CAM, on the same lattice. The perfect cell's atoms moved by up to 0.02 Å, which gained 0.02 eV, and the defect's structures were given the same moves beforehand. The valence-band top and the gap of 6.42 eV are DD-RSH-CAM's by our DFT code for the crystal's own cell, whose atoms were relaxed likewise, but on a k-mesh and with its symmetry kept. That widened the gap by 0.10 eV. DD-RSH-CAM's share of exact exchange falls from 100% at short range to 23% at long range, which is the inverse of the crystal's electronic permittivity, and is half way between at 0.3 Å.", "At each structure's end our DFT code searched for a lower electronic state, with the net spin free. The atoms were held in that search, so it can miss a state that is lower only once they have moved. For the states that count it found none more than 0.03 eV lower.", "With r²SCAN, VASP also relaxed the states that are stable or nearly so in a larger supercell, of 200 atoms whose images lie 14.2 Å apart, and corrected them likewise. That changed their energies by −0.14 eV at +3, +0.29 eV at +2, +0.12 eV at +1, +0.17 eV at 0, +0.15 eV at −1 and +0.03 eV at −2. DD-RSH-CAM wasn't run in that cell, and its energies at those charges are given the same changes. A still larger cell might move a level by up to as much again, either way. Any other charge takes the change of the nearest one that was repeated.", "As the Fermi level rises through the gap, the defect's charge goes from +3 to +1, then 0, then −1, then −2. (+3/+1) lies 3.07 eV above the valence-band top and 3.35 eV below the conduction-band bottom. It takes more than one electron at once (negative U), and there the charge +2 lies 0.64 eV higher. (+1/0) lies 4.48 eV above the valence-band top and 1.94 eV below the conduction-band bottom. (0/−1) lies 5.75 eV above the valence-band top and 0.67 eV below the conduction-band bottom. (−1/−2) lies 6.00 eV above the valence-band top and 0.42 eV below the conduction-band bottom.", "Counting from the valence-band top, the study from r²SCAN's energies, in HSE06's gap of 5.3 eV, has (+3/+1) at 2.49 eV; (+1/0) at 3.82 eV; (0/−1) at 4.72 eV; (−1/−2) at 5.25 eV. That puts (+3/+1) 2.83 eV, (+1/0) 1.50 eV, (0/−1) 0.60 eV and (−1/−2) 0.06 eV below HSE06's conduction-band bottom.", "At a charge of +3, it has 7 O at 1.71 to 2.26 Å, where La had 12 O at 2.51 to 2.86 Å (of which 5 O are now 3.16 to 3.46 Å away), and lies 0.6 Å off the site, and one O atom has moved 1.6 Å towards the defect's site. At a charge of +1, with two unpaired electrons and 79% of the atoms' spin on one W, it has 6 O at 1.98 to 2.13 Å, where La had 12 O at 2.51 to 2.86 Å (of which 6 O are now 3.23 to 3.53 Å away), and lies 0.9 Å off the site. At a charge of 0, with three unpaired electrons and 79% of the atoms' spin on one W, it has 5 O at 2.01 to 2.14 Å, where La had 12 O at 2.51 to 2.86 Å (of which 7 O are now 3.01 to 3.47 Å away), and lies 0.8 Å off the site. At a charge of −1, with two unpaired electrons and 76% of the atoms' spin on one W, it has 6 O at 2.09 to 2.28 Å, where La had 12 O at 2.51 to 2.86 Å (of which 6 O are now 3.29 to 3.62 Å away), and lies 1.0 Å off the site. At a charge of −2, with three unpaired electrons and 74% of the atoms' spin on one W, it has 5 O at 2.20 to 2.27 Å, where La had 12 O at 2.51 to 2.86 Å (of which 7 O are now 2.90 to 3.55 Å away), and lies 0.8 Å off the site.", "The defect's own relaxation in DD-RSH-CAM gained 0.07 eV at +3, 0.04 eV at +2, 0.03 eV at +1, 0.34 eV at 0, 0.03 eV at −1, 0.04 eV at −2 and 0.06 eV at −3.", "At a charge of 0 the defect can capture a hole from the valence-band top, which frees 4.48 eV. The atoms then move, by 7.1 amu^½ Å in mass-weighted distance, and give 2.13 eV to phonons, so the emission peaks at 2.35 eV. Of that relaxation, 0.44 eV is the correction for the cell's size, mostly for the ions' polarisation beyond it. The motion and its forces are only those within the cell. By the forces that set off that motion, the phonons' mean energy is 45 meV, and so the Huang–Rhys factor is 47. That makes the band 0.73 eV wide at half its height in the cold, and 0.87 eV at 300 K. The two states' parabolas cross 0.65 eV up, which is the classical barrier to capture without light. Any error in DD-RSH-CAM's gap passes into these energies. Stiff modes rule the phonons' mean energy, so the Huang–Rhys factor is a lower bound. This isn't the light of a transition within W's own d or f shells, which wasn't calculated. This hybrid's light, as it's calculated here, wasn't checked against measurement.", "Where W has a partly filled d or f shell, its levels are less sure, since its starting structures and spins come from semilocal functionals, and a hybrid too can misplace such a shell. Much of the conduction-band bottom lies on La, whose 4f levels r²SCAN misplaces, so the defect's levels are less sure than usual.", "In our tests on oxides of Zn, Cd or main-group metals, DD-RSH-CAM's gap was usually wider than the measured one, in nine of them by 0.7 eV on average. So this gap may be too wide, and levels may lie nearer one edge or both than is given."]}, "run_times": ["HSE06 single point, with a search for lower states, in our DFT code, 2 runs (80 atoms): 240 to 267 s each on 8 vCPUs (AMD EPYC).", "HSE06 relaxation, with a search for lower states, in our DFT code, 13 runs (80 atoms): 300 to 6,299 s each on 8 vCPUs (AMD EPYC, Intel Xeon).", "HSE06 band edges of the host in our DFT code (10 atoms): 9 s on 16 vCPUs (AMD EPYC).", "HSE06 relaxation of the host's own cell in our DFT code (10 atoms): 35 s on 8 vCPUs (Intel Xeon).", "HSE06 band edges of the host in our DFT code (10 atoms): 36 s on 8 vCPUs (Intel Xeon).", "DD-RSH-CAM single point, with a search for lower states, in our DFT code, 2 runs (80 atoms): 349 to 3,630 s each on 8 vCPUs (AMD EPYC, Intel Xeon).", "DD-RSH-CAM relaxation, with a search for lower states, in our DFT code, 13 runs (80 atoms): 354 to 7,092 s each on 8 vCPUs (AMD EPYC, Intel Xeon).", "DD-RSH-CAM band edges of the host in our DFT code (10 atoms): 19 s on 16 vCPUs (AMD EPYC).", "DD-RSH-CAM relaxation of the host's own cell in our DFT code (10 atoms): 54 s on 8 vCPUs (Intel Xeon).", "DD-RSH-CAM band edges of the host in our DFT code (10 atoms): 38 s on 8 vCPUs (AMD EPYC).", "HSE06 single point of a reference in our DFT code, 2 runs (1 to 4 atoms): 19 to 67 s each on 8 vCPUs (AMD EPYC).", "r²SCAN single point, with a search for lower states, in our DFT code, 6 runs (80 atoms): 42 to 103 s each on 8 vCPUs (AMD EPYC).", "r²SCAN single point of a reference in our DFT code, 2 runs (1 to 4 atoms): 4 to 5 s each on 8 vCPUs (AMD EPYC)."]}